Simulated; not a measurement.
{"material": "amorphous SiO₂/largely crystalline HfO₂ with an oxide layer of Al", "family": "dipole layers between amorphous silica and largely crystalline hafnia", "design": {"dopant": "Al", "codopant": null, "share": 50}, "added_cations_1e14_per_cm2": {"Al": 7.26}, "method": "Learned potentials made this structure. NEP89 quenched the two films, and PET-MAD relaxed them, and then, with every mass set to 25 u, melted the middle of the stack at 5000 K, held it at 3200 K for 4.5 ps, cooled it to 1400 K in 9 ps and then to 100 K, and relaxed it. r²SCAN at 500 eV (PAW, Γ point, dipole correction) then relaxed it for up to 12 steps, towards 0.12 eV/Å. Atoms tagged 0 stayed where the potentials put them, and those tagged 2 moved as one body. The undoped stacks' and crystalline oxides' values were calculated beforehand in the DFT code, with the same PAW files. A threshold shift is the vacuum step of a blank, which is the same stack with a layer of HfO₂, less this stack's.", "check_against_measurements": "This method missed its check: for six elements, differences between mean shifts were 0.32 V off, where 0.25 was allowed and predicting no change gives 0.44. That supports a large change's direction, and not its size. The other quantities are unchecked. Measured with Al alone, in other stacks: +40 mV for each 10¹⁴/cm² (Suarez-Segovia et al., IEEE Electron Device Letters), and +0.12 V for 0.56 nm of its oxide (Zheng et al., IEEE Transactions on Electron Devices, 2022).", "limits": "There is no silicon channel, gate metal or fixed charge, and the layer was put at the interface by hand. The potentials have no explicit long-range electrostatics. PET-MAD's energies favour large dipoles more than r²SCAN's do, so it probably exaggerates differences between layers. The slab's free faces can set its gap. The melt's height is fixed by an assumed volume for each oxide, which the added thickness mostly repeats.", "note": "This is one small glass. Its step scatters from glass to glass by 0.6 to 1.2 V, depending on the layer, so only the mean of many is a prediction. A state's shares are as the DFT code divides it among the atoms, and another division would give other shares.", "zero_of_the_shifts": "The blank only adds HfO₂ to HfO₂, which should shift nothing, yet its vacuum step lies 0.26 ± 0.05 V from that of the stack with no layer, for an unknown cause. So the zero of these shifts is unsure by about that much, and those from the blank were mostly more negative than the measured ones.", "threshold_shift_of_all_cells_V": {"mean": 0.183, "standard_error": 0.08, "cells": 128, "mean_from_the_stack_with_no_layer": 0.448}, "r2SCAN": {"vacuum_step_hafnia_less_silica_eV": -1.722, "slab_gap_eV": 4.474, "highest_filled_state_shares": {"Si": 0.0, "O": 0.94, "Hf": 0.05, "Al": 0.01}, "lowest_empty_state_shares": {"Si": 0.0, "O": 0.4, "Hf": 0.6, "Al": 0.0}, "threshold_shift_V": -0.3, "largest_force_left_eV_per_angstrom": 0.087, "dopants": {"Al": {"effective_coordination_number": 4.34, "oxygen_bond_angstrom": 1.806, "share_of_its_oxygens_on_Si": 0.28, "share_of_its_oxygens_on_Hf": 0.76}}, "Si_O_Si_bridges": 43, "oxygens_on_one_Si": 10, "O_O_bonds": 0}, "structure_from_the_learned_potentials": {"cell_angstrom": [10.5, 10.5, 28.0], "elements": "Si O Si O Si O Si Si O O O Si O Si O O O Si O O O O Si O Si O O O O Si O O O O O O Si Si Si Si Si O O O O O Si O O O O O O O O O Si O O O Si Si O O O Si O Si O O Si Si O O Hf Hf O O Hf O Hf O O O O Hf Hf O Hf O Hf O O Hf O O O O O Hf O Hf O O O O Hf O O O O Hf O O Hf O O Hf Hf O O Hf O Hf Hf O Hf O O O Hf O O O Hf O O O O O O Hf Hf O O O Al O Al Al O O O Al O Al Al O O O Al O O Al", "tags": "01010000111111011111110110011001001011101000011110000010000101001101001012122112212112211222111221112121111122121111221112221212122122122212122211111111111111111111", "positions_angstrom": [[3.743, 9.258, 7.169], [4.857, 3.294, 11.109], [0.996, 9.025, 6.328], [3.743, 1.06, 10.299], [5.669, 6.847, 7.336], [3.729, 0.395, 7.383], [1.188, 6.043, 6.008], [9.689, 3.949, 5.777], [4.059, 3.207, 13.768], [3.126, 7.372, 12.289], [8.513, 4.288, 12.369], [8.727, 1.293, 9.202], [1.38, 7.438, 10.206], [1.292, 4.018, 10.835], [6.398, 7.084, 8.761], [7.695, 6.66, 13.402], [1.829, 1.094, 12.234], [7.332, 5.431, 12.37], [0.184, 4.532, 9.792], [9.148, 10.494, 10.02], [6.293, 2.11, 12.998], [0.325, 3.117, 11.854], [3.985, 4.706, 6.13], [9.002, 1.689, 12.781], [2.757, 0.224, 11.256], [5.349, 4.508, 5.204], [6.988, 3.467, 7.038], [8.717, 2.556, 10.249], [3.711, 9.842, 12.174], [10.188, 5.199, 8.443], [9.614, 4.097, 7.404], [9.629, 9.407, 12.266], [8.946, 6.193, 8.727], [3.477, 3.138, 6.368], [1.81, 5.274, 11.675], [4.702, 2.614, 8.45], [5.274, 3.297, 12.702], [10.296, 8.557, 13.471], [3.986, 2.605, 9.948], [4.295, 1.884, 7.066], [9.18, 2.98, 11.743], [2.595, 9.152, 6.02], [4.532, 5.652, 7.38], [8.241, 4.316, 5.072], [0.747, 9.041, 7.939], [2.484, 3.3, 10.022], [1.719, 6.883, 11.726], [8.277, 8.106, 10.363], [0.541, 7.274, 12.829], [8.18, 1.117, 6.034], [0.695, 7.567, 5.661], [9.844, 1.242, 8.043], [0.072, 10.287, 5.84], [0.232, 5.026, 5.191], [1.723, 9.946, 10.278], [2.716, 5.594, 5.605], [6.854, 4.629, 5.886], [5.634, 1.477, 6.253], [7.288, 1.22, 8.444], [5.982, 4.75, 12.901], [9.772, 1.103, 6.392], [8.492, 9.509, 11.084], [5.046, 8.304, 6.833], [3.22, 8.6, 8.562], [7.235, 5.824, 10.818], [7.726, 6.788, 9.63], [6.85, 6.189, 6.396], [1.73, 8.724, 9.232], [0.929, 5.877, 7.62], [10.278, 2.436, 5.593], [3.999, 8.52, 13.058], [7.044, 1.832, 6.948], [1.812, 4.569, 19.284], [3.17, 2.914, 20.915], [2.957, 3.474, 15.369], [1.921, 6.406, 22.502], [6.024, 4.661, 22.926], [10.011, 9.592, 17.216], [2.996, 9.881, 18.573], [0.775, 4.657, 22.928], [1.922, 2.908, 22.502], [1.79, 1.153, 18.718], [8.419, 2.908, 20.916], [4.365, 2.798, 17.047], [0.918, 5.967, 17.442], [9.833, 8.156, 21.398], [7.171, 2.909, 22.502], [1.027, 7.774, 15.835], [2.996, 2.93, 18.849], [0.777, 8.157, 22.922], [4.584, 8.161, 21.397], [5.698, 9.91, 21.112], [3.795, 5.646, 17.1], [8.106, 6.152, 15.474], [2.111, 10.3, 16.632], [0.776, 1.159, 22.925], [8.418, 6.412, 20.915], [9.895, 2.988, 17.468], [9.721, 8.05, 19.274], [5.588, 4.684, 17.506], [3.218, 4.662, 22.874], [8.0, 6.444, 18.9], [0.447, 6.405, 21.112], [4.341, 1.269, 19.257], [9.359, 1.115, 19.265], [6.21, 6.556, 17.847], [5.97, 8.527, 17.442], [4.269, 8.172, 19.014], [0.449, 2.909, 21.112], [3.168, 9.908, 20.914], [7.202, 10.168, 11.732], [9.834, 4.657, 21.399], [9.803, 0.822, 15.371], [7.511, 9.922, 17.087], [0.417, 1.176, 13.569], [1.507, 2.056, 14.981], [8.468, 1.162, 22.874], [1.92, 9.907, 22.499], [8.663, 9.764, 18.779], [1.808, 8.186, 18.441], [7.146, 8.408, 19.092], [9.834, 1.159, 21.398], [6.026, 1.159, 22.927], [7.17, 6.41, 22.501], [8.37, 2.929, 18.8], [3.218, 8.159, 22.872], [2.843, 6.326, 18.694], [3.218, 1.161, 22.867], [4.734, 10.2, 17.34], [8.465, 4.66, 22.87], [4.584, 4.66, 21.399], [9.582, 4.768, 19.248], [8.469, 8.159, 22.874], [8.418, 9.91, 20.916], [0.681, 1.371, 16.903], [5.698, 2.909, 21.113], [3.169, 6.409, 20.915], [6.027, 8.162, 22.925], [6.901, 4.698, 15.985], [0.445, 9.908, 21.112], [4.377, 4.527, 19.292], [4.586, 1.159, 21.396], [7.172, 9.909, 22.503], [5.697, 6.411, 21.111], [8.953, 6.932, 17.189], [5.547, 8.212, 13.014], [0.901, 6.025, 15.596], [3.505, 8.707, 14.583], [5.288, 1.351, 17.735], [2.033, 9.111, 15.34], [6.852, 2.009, 17.965], [7.118, 4.557, 18.893], [7.428, 10.145, 14.377], [8.73, 9.914, 15.724], [6.671, 7.816, 15.628], [7.353, 0.798, 13.049], [0.185, 7.842, 17.575], [9.855, 5.429, 15.121], [2.137, 5.083, 14.873], [0.921, 9.673, 13.988], [6.937, 8.398, 13.982], [9.178, 8.397, 14.652], [1.78, 3.223, 17.167], [0.45, 4.375, 18.107]]}, "structure_after_r2SCAN": {"cell_angstrom": [10.5, 10.5, 28.0], "elements": "Si O Si O Si O Si Si O O O Si O Si O O O Si O O O O Si O Si O O O O Si O O O O O O Si Si Si Si Si O O O O O Si O O O O O O O O O Si O O O Si Si O O O Si O Si O O Si Si O O Hf Hf O O Hf O Hf O O O O Hf Hf O Hf O Hf O O Hf O O O O O Hf O Hf O O O O Hf O O O O Hf O O Hf O O Hf Hf O O Hf O Hf Hf O Hf O O O Hf O O O Hf O O O O O O Hf Hf O O O Al O Al Al O O O Al O Al Al O O O Al O O Al", "tags": "01010000111111011111110110011001001011101000011110000010000101001101001012122112212112211222111221112121111122121111221112221212122122122212122211111111111111111111", "positions_angstrom": [[3.743, 9.258, 7.169], [4.845, 3.075, 11.137], [0.996, 9.025, 6.328], [3.792, 0.887, 10.186], [5.669, 6.847, 7.336], [3.729, 0.395, 7.383], [1.188, 6.043, 6.008], [9.689, 3.949, 5.777], [4.232, 2.899, 13.802], [3.274, 7.236, 11.99], [8.555, 4.085, 12.282], [8.725, 1.112, 9.178], [1.392, 7.287, 10.056], [1.318, 3.876, 10.748], [6.398, 7.084, 8.761], [7.786, 6.406, 13.259], [2.001, 0.984, 12.207], [7.36, 5.194, 12.241], [0.182, 4.45, 9.758], [9.085, 10.157, 9.748], [6.462, 1.937, 12.951], [0.407, 2.977, 11.802], [3.985, 4.706, 6.13], [9.148, 1.521, 12.851], [2.87, 0.072, 11.22], [5.349, 4.508, 5.204], [6.988, 3.467, 7.038], [8.795, 2.255, 10.324], [3.868, 9.702, 12.111], [10.188, 5.199, 8.443], [9.614, 4.097, 7.404], [9.769, 9.297, 12.131], [8.946, 6.193, 8.727], [3.477, 3.138, 6.368], [1.945, 5.12, 11.523], [4.702, 2.614, 8.45], [5.372, 3.064, 12.686], [10.432, 8.364, 13.286], [3.992, 2.459, 9.928], [4.295, 1.884, 7.066], [9.277, 2.769, 11.769], [2.595, 9.152, 6.02], [4.532, 5.652, 7.38], [8.241, 4.316, 5.072], [0.747, 9.041, 7.939], [2.479, 3.109, 9.944], [1.837, 6.719, 11.535], [8.223, 7.856, 10.571], [0.67, 7.091, 12.639], [8.18, 1.117, 6.034], [0.695, 7.567, 5.661], [9.844, 1.242, 8.043], [0.072, 10.287, 5.84], [0.232, 5.026, 5.191], [1.742, 9.78, 10.354], [2.716, 5.594, 5.605], [6.854, 4.629, 5.886], [5.634, 1.477, 6.253], [7.288, 1.22, 8.444], [6.027, 4.548, 12.847], [9.772, 1.103, 6.392], [8.548, 9.348, 11.015], [5.046, 8.304, 6.833], [3.22, 8.6, 8.562], [7.192, 5.547, 10.684], [7.688, 6.665, 9.638], [6.85, 6.189, 6.396], [1.727, 8.651, 9.206], [0.929, 5.877, 7.62], [10.278, 2.436, 5.593], [4.163, 8.297, 12.857], [7.044, 1.832, 6.948], [2.088, 4.13, 19.101], [3.466, 2.397, 20.704], [3.154, 3.31, 15.362], [2.217, 5.889, 22.291], [6.32, 4.144, 22.714], [10.226, 9.09, 17.037], [3.233, 9.38, 18.354], [1.071, 4.14, 22.717], [2.218, 2.392, 22.291], [2.08, 0.656, 18.575], [8.715, 2.391, 20.705], [4.577, 2.247, 16.912], [1.129, 5.484, 17.176], [10.129, 7.639, 21.186], [7.467, 2.392, 22.291], [1.184, 7.365, 15.618], [3.284, 2.427, 18.666], [1.073, 7.64, 22.711], [4.88, 7.644, 21.186], [5.994, 9.393, 20.901], [3.98, 4.838, 16.777], [8.207, 5.74, 15.286], [2.316, 9.831, 16.476], [1.072, 0.642, 22.714], [8.714, 5.895, 20.704], [10.127, 2.558, 17.259], [10.008, 7.517, 19.065], [5.946, 3.994, 17.312], [3.514, 4.145, 22.663], [8.249, 5.934, 18.696], [0.743, 5.888, 20.901], [4.659, 0.754, 19.067], [9.599, 0.617, 19.014], [6.445, 5.98, 17.583], [6.192, 7.998, 17.32], [4.548, 7.613, 18.767], [0.745, 2.392, 20.9], [3.464, 9.391, 20.703], [7.333, 10.124, 11.655], [10.13, 4.14, 21.188], [9.987, 0.438, 15.304], [7.699, 9.525, 16.998], [0.592, 0.951, 13.536], [1.712, 1.71, 14.946], [8.764, 0.645, 22.662], [2.216, 9.39, 22.288], [8.927, 9.233, 18.594], [2.096, 7.647, 18.214], [7.414, 7.854, 18.918], [10.13, 0.642, 21.187], [6.322, 0.642, 22.716], [7.466, 5.893, 22.29], [8.645, 2.443, 18.593], [3.514, 7.642, 22.661], [3.159, 5.758, 18.446], [3.514, 0.644, 22.656], [4.964, 9.678, 17.155], [8.761, 4.143, 22.659], [4.88, 4.143, 21.187], [9.858, 4.263, 19.055], [8.765, 7.642, 22.663], [8.714, 9.393, 20.705], [0.921, 0.926, 16.768], [5.994, 2.392, 20.902], [3.465, 5.892, 20.704], [6.323, 7.645, 22.714], [7.145, 4.162, 15.743], [0.741, 9.391, 20.901], [4.653, 4.077, 19.078], [4.882, 0.642, 21.185], [7.468, 9.392, 22.292], [5.993, 5.894, 20.9], [9.161, 6.462, 16.978], [5.72, 8.007, 12.813], [0.974, 5.641, 15.322], [3.656, 8.319, 14.387], [5.548, 0.83, 17.512], [2.184, 8.712, 15.138], [7.013, 1.756, 17.665], [7.397, 4.062, 18.756], [7.56, 9.858, 14.295], [8.89, 9.547, 15.595], [6.845, 7.453, 15.462], [7.506, 0.617, 13.055], [0.438, 7.354, 17.376], [9.937, 5.081, 14.808], [2.198, 4.722, 14.59], [1.099, 9.412, 13.841], [7.081, 8.106, 13.841], [9.328, 8.127, 14.456], [1.995, 2.767, 17.091], [0.72, 3.914, 17.917]]}, "run_times": ["melt and quench of 2 cells with the learned potential PET-MAD, 64 runs (164 atoms): 2,243 to 5,578 s each on 4 vCPUs (AMD EPYC, Intel Xeon).", "r²SCAN relaxation, 128 runs (164 atoms): 92 to 671 s each on 16 vCPUs (AMD EPYC, Intel Xeon).", "HSE06 single point, 4 runs (164 atoms): 344 to 856 s each on 16 vCPUs (AMD EPYC, Intel Xeon)."]}